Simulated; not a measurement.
{"formula": "Cd4TeSe2S", "space_group": "I-42m", "property": "Seebeck coefficient against doping and temperature", "of": {"carriers": "holes"}, "method": {"name": "Boltzmann equation at a constant relaxation time, on r²SCAN's bands with spin–orbit coupling and without rVV10", "program": "The DFT code and BoltzTraP2 26.3.1"}, "notes": ["BoltzTraP2 interpolated the bands from 94 k-points that symmetry leaves distinct, and misses further points near the edges by about 1 meV.", "Each mass is that of one parabolic band with as many holes and the same conductivity or Seebeck coefficient.", "The values without an axis are for grains of all orientations side by side.", "While one sign of carrier conducts, the coefficient depends on how the relaxation time changes with energy, and not on its length. The second set of values has scattering in proportion to the density of states, which in doped crystals missed measurements by more, nearly always falling short, and sometimes had the wrong sign.", "The highest power factor is sought among the dopings of 10¹⁷ to 10²¹ per cm³ that give the coefficient the carriers' own sign, and leave the Fermi level within 0.5 eV of the gap.", "Doping only moves the Fermi level in the static crystal's bands, which is crude at 10²¹ per cm³. Phonon drag and polarons are left out, and whether the crystal can be so doped or so heated isn't calculated.", "The remaining notes are on the crystal's structure and ground state.", "Without spin–orbit coupling, a narrow gap in r²SCAN+rVV10 of a compound of Sb, Te, Hg or Tl can be too wide as well as too narrow.", "With spin–orbit coupling a gap in r²SCAN+rVV10 is usually too narrow, so it needn't be nearer the real one than the gap without."], "caution": "Some of these results are doubtful; see the notes after them.", "structure": {"cell": {"a": 6.148, "c": 12.239}, "sites": [["Cd", "8i", 0.2318, 0.2318, 0.6266], ["Te", "2a", 0, 0, 0], ["Se", "4d", 0, 0.5, 0.25], ["S", "2b", 0, 0, 0.5]], "relaxed_in": "r²SCAN+rVV10", "starting_structure": "a calculated one from the Alexandria database"}, "values": {"net_doping_per_cm3": [1e+18, 1e+19, 1e+20, 1e+21], "seebeck_coefficient_microvolt_per_K": {"300 K": [479, 292, 141, 46], "600 K": [610, 413, 229, 92], "900 K": [658, 481, 289, 128]}, "seebeck_coefficient_with_scattering_by_density_of_states_microvolt_per_K": {"300 K": [353, 174, 74, 13], "600 K": [500, 307, 142, 34], "900 K": [144, 376, 198, 58]}, "seebeck_coefficient_by_axis_microvolt_per_K": {"a": {"300 K": [500, 309, 145, 45], "600 K": [615, 418, 230, 89], "900 K": [657, 481, 288, 124]}, "c": {"300 K": [451, 267, 135, 48], "600 K": [601, 405, 227, 96], "900 K": [659, 482, 292, 136]}}, "conductivity_over_relaxation_time_1e18_per_ohm_m_s": {"300 K": [0.037, 0.36, 3.2, 26], "600 K": [0.031, 0.31, 3.0, 25], "900 K": [0.028, 0.28, 2.7, 23]}, "conductivity_over_relaxation_time_by_axis_1e18_per_ohm_m_s": {"a": {"300 K": [0.032, 0.32, 3.1, 25], "600 K": [0.03, 0.29, 2.9, 24], "900 K": [0.027, 0.27, 2.6, 22]}, "c": {"300 K": [0.048, 0.44, 3.4, 27], "600 K": [0.034, 0.34, 3.2, 27], "900 K": [0.03, 0.3, 2.9, 25]}}, "undoped_seebeck_coefficient_microvolt_per_K": {"600 K": -656, "900 K": -438}, "undoped_seebeck_coefficient_with_scattering_by_density_of_states_microvolt_per_K": {"600 K": -847, "900 K": -558}, "undoped_seebeck_coefficient_by_axis_microvolt_per_K": {"a": {"600 K": -664, "900 K": -443}, "c": {"600 K": -639, "900 K": -427}}, "undoped_conductivity_over_relaxation_time_1e18_per_ohm_m_s": {"600 K": 0.00019, "900 K": 0.0099}, "undoped_conductivity_over_relaxation_time_by_axis_1e18_per_ohm_m_s": {"a": {"600 K": 0.00019, "900 K": 0.0098}, "c": {"600 K": 0.0002, "900 K": 0.01}}, "undoped_carriers_of_each_sign_per_cm3": {"600 K": 760000000000000.0, "900 K": 4.3e+16}, "fermi_level_below_the_valence_band_top_eV": {"300 K": [-0.07, -0.01, 0.08, 0.27], "600 K": [-0.22, -0.09, 0.04, 0.26], "900 K": [-0.39, -0.21, -0.02, 0.23]}, "conductivity_mass_in_electron_masses": {"300 K": [0.76, 0.79, 0.88, 1.1], "600 K": [0.91, 0.91, 0.95, 1.1], "900 K": [1.0, 1.0, 1.0, 1.2]}, "seebeck_mass_in_electron_masses": {"300 K": [0.9, 0.96, 1.2, 1.6], "600 K": [1.2, 1.2, 1.3, 1.6], "900 K": [1.4, 1.4, 1.4, 1.6]}, "highest_power_factor_over_relaxation_time_1e10_W_per_m_K2_s": {"300 K": 6.7, "600 K": 21, "900 K": 38}, "doping_at_that_power_factor_per_cm3": {"300 K": 2e+20, "600 K": 6e+20, "900 K": 9e+20}, "seebeck_coefficient_at_that_power_factor_microvolt_per_K": {"300 K": 105, "600 K": 112, "900 K": 133}, "gap_of_these_bands_eV": 1.01}, "ground_state": {"method": "r²SCAN+rVV10", "program": "dft", "energy_above_hull_meV_per_atom": 11, "magnetic_order": "none"}, "notes_on_the_results": {"notes": ["The undoped crystal's own electrons and holes change the coefficient by 10 μV/K or more up to 10¹⁸ per cm³ at 900 K, and the second set's often at heavier doping and lower temperature too. Those values hang on the gap, and on giving electrons and holes the same relaxation time. r²SCAN usually makes a gap too narrow. HSE06 gives these bands a gap of 1.43 eV.", "The bands have a gap of 1.01 eV, against a gap of 1.13 eV without spin–orbit coupling.", "Within 0.3 eV of their top, the valence bands have maxima at Γ (one valley) and at Γ (one valley, 0.06 eV lower).", "The undoped values hang on the gap, and the coefficient above all on the assumption that electrons and holes have the same relaxation time. At 600 and 900 K they hold only for a perfect crystal, since a real one's defects can outnumber so few carriers. At 600 K the coefficient can be tens of μV/K off, since the sums count no state over 18 kT from the Fermi level. At 300 K the gap is too wide for the sums to give them."], "on_the_method": {"known_error": "In our only tests with gaps over 1 eV in r²SCAN, on three oxides and TiCoSb, whose gaps reach 2.2 eV, it fell short of all 14 measured coefficients, typically by a third."}}, "run_times": {"this_property": ["r²SCAN single point, 2 runs (8 atoms): 5 s (36 k-points) and 15 s (200 k-points) on 4 vCPUs (AMD EPYC).", "r²SCAN single point with band energies, 2 runs (8 atoms, 36 k-points): 4 s (bands at 3 k-points) and 19 s (bands at 49 k-points) on 4 vCPUs.", "r²SCAN+SOC single point with band energies, 4 runs (8 atoms, 36 k-points): from 15 s (bands at 16 k-points) to 31 s (bands at 56 k-points) on 16 vCPUs (AMD EPYC), summing to 82 s.", "BoltzTraP2, band interpolation and Boltzmann transport (8 atoms, 12 bands, 94 irreducible k-points): 6 s on 4 vCPUs (Intel Xeon).", "BoltzTraP2, band interpolation and search for valleys (8 atoms, 12 bands, 94 irreducible k-points): 6 s on 4 vCPUs (Intel Xeon).", "Together these used 26 vCPU-minutes."]}}